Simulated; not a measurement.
{"formula": "Pd2SbO6", "space_group": "P4_2/mnm", "property": "optical response and colour of a metal", "method": {"name": "r²SCAN", "program": "dft", "known_error": "In our tests on 21 metals, its reflectance near 633 nm missed the measured one by 4 percentage points in the median, but by 19 to 28 in copper, TiN and AuAl₂, and in an earlier test by 38 in VN."}, "notes": ["The spectrum is that of independent particles, without local fields or spin–orbit coupling. The free electrons' damping isn't calculated, but taken as 0.1 eV. The transitions between bands are smeared by 0.1 eV, and their lifetimes, which would smooth peaks and dips, are left out.", "A reflectance is a flat surface's at normal incidence, and the colour is that of its mirror reflection in daylight. They and ε are means over polarisations. The film is free-standing and has that mean ε, and the sunlight is AM1.5G. The sphere is far smaller than the wavelength, and a value for a range is a mean over photon energy. The dip is the lowest clear local minimum from 390 to 750 nm, and its place is only rough.", "The lowest plasmon is taken as the first energy at which ε₁ rises through zero with an ε₂ under 2, or under 5 if that zero is sharp. The strongest peak of energy loss can lie far higher."], "structure": {"cell": {"a": 4.628, "c": 9.437}, "sites": [["Pd", "4e", 0, 0, 0.332], ["Sb", "2a", 0, 0, 0], ["O", "4f", 0.3072, 0.3072, 0], ["O", "8j", 0.3075, 0.3075, 0.335]], "relaxed_in": "r²SCAN", "starting_structure": "a calculated one from the Alexandria database"}, "values": {"unscreened_plasma_energy_of_free_electrons_eV": 2.22, "least_unscreened_plasma_energy_over_polarisations_eV": 1.73, "polarisation_of_plasmon_and_onset": "across c", "lowest_plasmon_eV": 6.86, "interband_onset_eV": null, "reflectance_percent": {"450 nm": 32, "550 nm": 24, "633 nm": 19, "650 nm": 20}, "permittivity_at_633_nm": {"ε1": 4.4, "ε2": 3.0}, "dip_in_reflectance": {"wavelength_nm": 620, "reflectance_percent": 19}, "interband_ε2": {"0.5 eV": 9.5, "0.75 eV": 20, "1 eV": 20, "1.25 eV": 8.7, "1.5 eV": 4.9, "2 eV": 2.8, "3 eV": 6.9, "5 eV": 6.2}, "colour_CIELAB": {"L*": 55, "a*": 0, "b*": -12, "C*": 12}, "sunlight_absorbed_by_an_opaque_piece_percent": 66, "daylight_through_a_10_nm_film_percent": 64, "width_of_hyperbolic_range_eV": 0.0, "absorption_of_a_small_sphere_in_water_um2_per_um3": {"400 to 700 nm": 11, "700 to 1350 nm": 13}, "mean_interband_ε2_from_800_to_2500_nm": 13}, "ground_state": {"method": "r²SCAN", "program": "dft", "energy_above_hull_meV_per_atom": 0, "magnetic_order": "none"}, "notes_on_the_results": {"notes": ["The free electrons' plasma energy is 2.22 eV (2.4 across c and 1.7 along c). The plasmon is given for light polarised across c, where the crystal conducts best. That polarisation's ε₁ first rises through zero at 0.54 eV, but with an ε₂ of 9.8 that is too damped to count as a plasmon. The lowest zero that is sharp, or has little loss, is the plasmon at 6.86 eV. By axis, the lowest plasmons are: 6.86 eV (a zero at 0.54 eV is too damped) across c and 7.79 eV (a zero at 0.36 eV is too damped) along c.", "Up to 8 eV, the mean ε₂ of the transitions between bands has local peaks of 23 at 0.9 eV and 10 at 3.6 eV. For light polarised across c, the ε₂ of the transitions between bands is already over 1 at 0.3 eV, the lowest energy that is looked at, so no onset is given. A clear window, in which it stays under 1 just above the plasmon, is looked for only where the plasmon lies under 5 eV.", "At 633 nm, depending on the polarisation, it reflects 17% across c and 24% along c, a contrast of 7 points.", "Between 0.5 and 5 eV, a small sphere of it in water absorbs with its most prominent peak at 1.36 eV, where its cross-section for each volume is 19 μm² per μm³ and ε is −0.52 + 5.7i for the polarisation that absorbs most. By 5 eV that cross-section has risen further, to 73. The sphere's plasmon needs ε₁ near −3.5 and a small ε₂.", "From 6.87 eV to 7.78 eV, ε₁ is negative for one polarisation and positive for another, and that is the widest of several such stretches. But to count as hyperbolic it has to be larger in size than ε₂ in both, and no such range is 0.05 eV wide. Within that stretch it comes nearest at 7.54 eV, where ε is 0.81 + 1.4i across c and −0.93 + 1.6i along c."]}, "run_times": {"this_property": ["r²SCAN single point with independent-particle optics (18 atoms, 294 k-points, 147-point k-mesh for the optics, 175 bands, k·p interpolation between the k-points): 96 s on 4 vCPUs (AMD EPYC)."]}}